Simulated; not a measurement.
{"formula": "Bi3AsO7", "space_group": "C222_1", "property": "refractive index and optical absorption", "method": {"name": "r²SCAN with spin–orbit coupling, by independent particles, with the shift that would give HSE06's gap without the coupling, and without excitons, local fields or phonons", "program": "dft", "known_error": "In our tests it missed 15 measured gaps of compounds of Tl, Pb or Bi by 0.4 eV on average, mostly too low, and eight refractive indices were 4% too high."}, "notes": ["Each transition is smeared by 0.1 eV, which limits how well an onset is placed.", "The remaining notes are on the crystal's structure and ground state.", "With spin–orbit coupling a gap in r²SCAN is usually too narrow, so it needn't be nearer the real one than the gap without."], "values": {"refractive_index_at_long_wavelengths": 2.49, "electronic_permittivity": 6.2, "refractive_index_at_589_nm": 2.65, "refractive_index_at_589_nm_by_polarisation": {"along a": 2.62, "along b": 2.67, "along c": 2.65}, "birefringence_at_long_wavelengths": 0.049, "birefringence_at_589_nm": 0.052, "abbe_number": 11, "onset_of_direct_absorption_at_1_per_μm_eV": 2.92, "onset_above_band_gap_eV": 0.27, "onset_of_direct_absorption_at_10_per_μm_eV": 3.43, "direct_absorption_at_589_nm_per_μm": 0, "efficiency_of_an_ideal_solar_cell_0.5_μm_thick_by_direct_absorption_percent": 5.2}, "structure": {"cell": {"a": 7.668, "b": 10.737, "c": 7.44}, "sites": [["Bi", "4a", 0.0446, 0, 0], ["Bi", "8c", 0.2356, 0.264, 0.76], ["As", "4a", 0.5025, 0, 0], ["O", "4b", 0, 0.1322, 0.25], ["O", "4b", 0, 0.5514, 0.25], ["O", "4b", 0, 0.8634, 0.25], ["O", "8c", 0.1596, 0.3779, 0.0361], ["O", "8c", 0.1859, 0.387, 0.4686]], "relaxed_in": "r²SCAN", "starting_structure": "a calculated one from the Alexandria database"}, "ground_state": {"method": "r²SCAN", "program": "dft", "energy_above_hull_meV_per_atom": 121, "magnetic_order": "none"}, "notes_on_the_results": {"notes": ["Every transition is moved up by 0.71 eV, which without the coupling would make the least direct gap 3.23 eV, as in HSE06. The coupling narrows r²SCAN's least direct gap by 0.41 eV, to 2.11 eV, which the shift makes 2.83 eV. It narrows r²SCAN's band gap by 0.28 eV, and the same change turns the 2.93 eV in HSE06 into 2.65 eV.", "Some polarisation reaches 1 per μm at 2.84 eV, and at 2.99 eV all of them do, a spread of 0.15 eV. By axis, it is first reached at 2.84 eV along a, 2.99 eV along b and 2.96 eV along c.", "Up to 10 eV, the mean ε₂, smoothed by 0.1 eV, has a peak of 7.3 at 4.5 eV.", "Sunlight (AM1.5G) offers 4.5 mA/cm² above the band gap of 2.65 eV, of which a film 500 nm thick on a mirror, with no reflection at its front, absorbs 2.4 by direct transitions. With only the radiative loss of a perfect absorber with that gap, a film's efficiency would be 5.2%.", "Without the coupling, by the same functional and shift, absorption would reach 1 per μm at 3.32 eV, which is 0.39 eV above its band gap of 2.93 eV; the index at 589 nm would be 2.51; the Abbe number would be 16.1; a film's efficiency would be 2.0%.", "The remaining notes are on the crystal's structure and ground state.", "Another structure of this formula, one built by analogy with a form of Bi₃SbO₇, in space group P-1, lies 58 meV per atom below the crystal.", "Without spin–orbit coupling, a wide gap in r²SCAN of an oxide of Bi is typically within about 10% of the measured edge of absorption."]}, "run_times": {"this_property": ["r²SCAN single point (22 atoms, 36 k-points): 15 s on 4 vCPUs (Intel Xeon).", "HSE06 single point with band energies (22 atoms, 45 k-points, bands at 8 k-points): 59 s on 16 vCPUs (Intel Xeon).", "r²SCAN+SOC single point with band energies (22 atoms, 36 k-points, with a search for the band edges over many further k-points): 75 s on 16 vCPUs (Intel Xeon).", "r²SCAN+SOC single point with independent-particle optics (22 atoms, 64 k-points, 1,728-point k-mesh for the optics, 336 bands): 32 min on 16 vCPUs (Intel Xeon).", "r²SCAN single point with independent-particle optics (22 atoms, 64 k-points, 1,728-point k-mesh for the optics, 168 bands): 4.3 min on 16 vCPUs (Intel Xeon).", "r²SCAN single point with independent-particle optics (22 atoms, 60 k-points, 30-point k-mesh for the optics, 168 bands, k·p interpolation between the k-points): 1.8 min on 4 vCPUs (Intel Xeon).", "Together these used 10 vCPU-hours."]}}